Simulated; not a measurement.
{"formula": "Li8Nb2O9", "space_group": "P-1", "property": "point defect", "of": {"defect": "Mg on Li's site", "site": ["Li", "2i", 0.2856, 0.6274, 0.0498]}, "method": {"name": "HSE06 supercell at one k-point, with the atoms held where r²SCAN left them after a search in PBEsol, and corrected for its size", "program": "VASP 6.6.1, with our DFT code for the band gap and the permittivities, and pydefect 0.10.1 for the correction"}, "notes": ["Only the nearest neighbours are listed, so longer bonds may be left out.", "In such a compound of Nb, HSE06's gap may be too wide as well as too narrow, and the levels' depths err with it.", "The remaining notes are on the crystal's structure and ground state.", "In a wide-gap oxide of Ti, V, Nb, Ta, Mo or W, the gap in r²SCAN is typically 0 to 15% below the measured edge of absorption, by our tests."], "caution": "Some of these results are doubtful; see the notes after them.", "values": {"host_band_gap_eV": 4.94, "stable_charges": [1, 0], "further_charges_may_be_stable": true, "transition_levels": [{"charges": "+1/0", "above_valence_band_eV": 4.4, "below_conduction_band_eV": 0.54}]}, "structure": {"cell": {"a": 5.845, "b": 8.763, "c": 15.144, "alpha": 87.15, "beta": 79.16, "gamma": 70.65}, "sites": [["Li", "2i", 0.0216, 0.1257, 0.0429], ["Li", "2i", 0.0672, 0.6216, 0.462], ["Li", "2i", 0.0913, 0.8776, 0.7368], ["Li", "2i", 0.0957, 0.4083, 0.1429], ["Li", "2i", 0.1705, 0.6239, 0.2383], ["Li", "2i", 0.1751, 0.8702, 0.5372], ["Li", "2i", 0.2056, 0.3732, 0.9605], ["Li", "2i", 0.2445, 0.909, 0.3459], ["Li", "2i", 0.2856, 0.6274, 0.0498], ["Li", "2i", 0.2897, 0.3758, 0.7625], ["Li", "2i", 0.3297, 0.1289, 0.4456], ["Li", "2i", 0.3684, 0.8394, 0.1599], ["Li", "2i", 0.416, 0.3789, 0.5235], ["Li", "2i", 0.4395, 0.8771, 0.9781], ["Li", "2i", 0.4496, 0.1246, 0.261], ["Li", "2i", 0.4741, 0.6589, 0.6483], ["Nb", "2i", 0.0065, 0.3735, 0.3498], ["Nb", "2i", 0.1413, 0.1245, 0.8565], ["Nb", "2i", 0.2426, 0.1274, 0.6385], ["Nb", "2i", 0.3924, 0.6237, 0.8553], ["O", "2i", 0.0229, 0.3555, 0.8567], ["O", "2i", 0.0367, 0.1369, 0.5546], ["O", "2i", 0.0422, 0.8739, 0.2523], ["O", "2i", 0.1005, 0.6342, 0.9404], ["O", "2i", 0.1034, 0.3764, 0.6574], ["O", "2i", 0.1302, 0.1431, 0.3436], ["O", "2i", 0.1462, 0.8877, 0.0629], ["O", "2i", 0.193, 0.6235, 0.7494], ["O", "2i", 0.2053, 0.3842, 0.4365], ["O", "2i", 0.2638, 0.8731, 0.8429], ["O", "2i", 0.2775, 0.6142, 0.5593], ["O", "2i", 0.3094, 0.3725, 0.2471], ["O", "2i", 0.3401, 0.113, 0.9437], ["O", "2i", 0.359, 0.8961, 0.643], ["O", "2i", 0.4217, 0.364, 0.0563], ["O", "2i", 0.4238, 0.1251, 0.7506], ["O", "2i", 0.4747, 0.8575, 0.441], ["O", "2i", 0.4882, 0.6059, 0.1558]], "relaxed_in": "r²SCAN", "starting_structure": "a calculated one from the Materials Project"}, "ground_state": {"method": "r²SCAN", "program": "our DFT code", "energy_above_hull_meV_per_atom": 0, "magnetic_order": "none"}, "notes_on_the_results": {"notes": ["Charges from +1 to −1 were calculated, in a supercell of 152 atoms whose images lie 8.8 Å apart. There, at one mean-value k-point, away from Γ, VASP relaxed twelve defect structures with PBEsol, and then, with r²SCAN, the best at each charge that the defect held. A relaxation stops, often at its first step in the second functional, once it is predicted to gain under 4 meV more in the first or 8 meV in the second, and that gain is counted. One that runs out of steps may have up to 50 meV left. The size correction (after Kumagai and Oba) uses a static permittivity of 18 to 21 by axis. Of three sites it is on the one that is lowest at a charge of +1, by 0.14 and 0.43 eV in PBEsol. Its other charges were started only there, and on another site its levels may differ. Of the 16 sites that Li has, only three were calculated.", "VASP then ran HSE06 on three of the defect's structures and on the perfect cell, with the atoms held. Those are the states that were stable in r²SCAN or might become so, and the hybrid hasn't tested any other charge. The valence-band top is the perfect cell's highest level, moved by r²SCAN's step from its k-point to the true top, and the gap of 4.9 eV is HSE06's by our DFT code.", "As the Fermi level rises through the gap, the defect's charge goes from +1 to 0. (+1/0) lies 4.40 eV above the valence-band top and 0.54 eV below the conduction-band bottom. No negative state was found to be stable in the gap (but no starting structure put a second electron into the first one's distortion).", "Counting from the valence-band top, the study from r²SCAN's energies, in the same gap, has (+1/0) at 4.12 eV. That study's energy at a charge of 0 isn't plain r²SCAN's, whose self-interaction tends to spread a carrier. The trapped electron's energy is taken from its orbital, as calculated in the same structure without that carrier.", "At a charge of +1, it has 6 O at 2.05 to 2.10 Å, where Li had 6 O at 2.04 to 2.18 Å. At a charge of 0, with one unpaired electron and 73% of the atoms' spin on one Nb, it has 6 O at 2.04 to 2.12 Å, where Li had 6 O at 2.04 to 2.18 Å.", "With self-interaction taken out, the study in r²SCAN traps an electron 0.82 eV from the conduction-band bottom, at a charge of 0. Methods can differ by half an eV or more on such a carrier, even on one structure.", "At a charge of −1 the extra electrons spread widely from each of the search's usual starting structures that settled in PBEsol, whose conduction band lies too low. So four distorted starting structures were relaxed again at a k-point where that band lies 0.14 eV higher. None gave a settled structure with those electrons localised in the gap. A DX centre isn't ruled out."], "on_the_method": {"known_error": "Twenty donors' levels were 0.13 eV from measured ones on average, but the eight deeper than 0.1 eV were 0.3 off and the worst 1.2."}}, "run_times": {"this_property": ["Our DFT code, r²SCAN single point (76 atoms, 16 k-points): 25 s on 4 vCPUs (Intel Xeon 6975P-C).", "Our DFT code, HSE06 single point with band energies (76 atoms, 12 k-points, bands at 3 k-points): 5.0 min on 32 vCPUs (Intel Xeon).", "Our DFT code, r²SCAN single point with band energies (76 atoms, 30 k-points, bands at 4 k-points): 11 s on 16 vCPUs (AMD EPYC).", "Our DFT code, r²SCAN DFPT Γ-point phonons, permittivity and Born charges with their ground state (76 atoms, 16 k-points, further k-points of its own for the field's response): 13 s on one H100 GPU.", "pydefect, finite-size charge corrections, 20 runs: 2 to 13 s each on 4 vCPUs, summing to 81 s.", "Its runs, timed or not, include those on the perfect crystal, and the semilocal search for the defect's structures."]}}